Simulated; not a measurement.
{"formula": "Sc3CrGa3Ge2", "space_group": "P-62m", "property": "altermagnetism and spin splitting", "method": {"name": "r²SCAN", "program": "dft", "known_error": "Its classing of a given order agreed with a second analysis for all 137 antiferromagnets in our tests, so it is as sure as the calculated order and structure."}, "notes": ["In the calculated order, spins are opposed in half of the Cr–Cr pairs at 4.02 Å. The real crystal's pattern can be another.", "The remaining notes are on the crystal's structure and ground state.", "r²SCAN puts the magnetic metals Cr, Fe and Co too low in energy beside many of their compounds, so one that has been made can seem unstable, most of all where that element is among its competing phases.", "A non-collinear magnetic order, of which none was calculated, may be lower.", "r²SCAN can give a metal moments that are too large, or that the real one lacks, and can choose the wrong order."], "caution": "The crystal's structure or ground state is in some doubt; see the notes after the results.", "structure": {"cell": {"a": 6.725, "c": 4.022}, "sites": [["Sc", "3f", 0.4179, 0, 0], ["Cr", "1a", 0, 0, 0], ["Ga", "3g", 0.7558, 0, 0.5], ["Ge", "2d", "1/3", "2/3", 0.5]], "relaxed_in": "r²SCAN", "starting_structure": "a calculated one from the Alexandria database"}, "values": {"is_altermagnet": false, "largest_spin_moment_within_a_sphere_μB": 2.88}, "ground_state": {"method": "r²SCAN", "program": "dft", "energy_above_hull_meV_per_atom": 37, "magnetic_order": "antiferromagnetic", "kind_of_order_is_decided_in_this_method": false}, "notes_on_the_results": {"notes": ["It isn't an altermagnet, since a translation takes one spin's atoms to the other's, which makes the two spins' bands the same at every k-point. None of the orders that were searched is one.", "The remaining notes are on the crystal's structure and ground state.", "The magnetic order is undecided, since the lowest states are too close to rank with confidence.", "In its magnetic order, a distortion shifts atoms by up to 0.03 Å, which is averaged out in the structure that is given."]}}